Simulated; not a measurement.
{"formula": "CsMnSbS3", "space_group": "Cmcm", "property": "band gap", "method": {"name": "HSE06, without phonons or spin–orbit coupling, but for the values that name the coupling", "program": "dft", "known_error": "In our tests on eight chalcogenides of divalent manganese, HSE06 missed the measured gap by 0.3 eV on average, and was about 1 eV too narrow in the one oxide."}, "notes": ["Whether the gap is direct is judged in the zone of the magnetic cell, which is twice as large as the crystal's primitive cell and folds its bands.", "HSE06 can hold up moments and open a false gap in a compound that is really a metal, as many with one d electron or a mixed valence are.", "That is with the moments along c, and is only an estimate, since a magnet's band edges may be other states in the two methods.", "The remaining notes are on the crystal's structure and ground state.", "r²SCAN+rVV10 can choose the wrong magnetic order, or give one to a crystal that really has none."], "values": {"band_gap_eV": 0.89, "gap_type": "indirect", "least_direct_gap_eV": 0.95, "band_gap_with_spin_orbit_eV": 0.86}, "structure": {"cell": {"a": 4.023, "b": 15.233, "c": 10.7}, "sites": [["Cs", "4c", 0, 0.2651, 0.25], ["Mn", "4c", 0, 0.5441, 0.25], ["Sb", "4a", 0, 0, 0], ["S", "4c", 0, 0.9549, 0.25], ["S", "8f", 0, 0.3808, 0.5558]], "relaxed_in": "r²SCAN+rVV10", "starting_structure": "a calculated one from the Open Quantum Materials Database"}, "ground_state": {"method": "r²SCAN+rVV10", "program": "dft", "energy_above_hull_meV_per_atom": 65, "band_gap_eV": 0.54, "band_gap_with_spin_orbit_eV": 0.51, "magnetic_order": "antiferromagnetic"}, "notes_on_the_results": {"notes": ["The gap with spin–orbit coupling is HSE06's, less the 0.03 eV that the coupling takes from the gap in r²SCAN+rVV10 on this structure."]}, "run_times": {"this_property": ["HSE06 single point with band energies (24 atoms, 12 k-points, bands at 3 k-points, spin-polarised): 63 s on 32 vCPUs (Intel Xeon).", "PBEsol+U single point (24 atoms, 4 k-points, spin-polarised): 20 s on 4 vCPUs (Intel Xeon).", "HSE06 single point (24 atoms, 12 k-points, spin-polarised): 47 s on 32 vCPUs (Intel Xeon).", "Together these used 60 vCPU-minutes."]}}